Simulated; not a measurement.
{"material": "Hf0.5Zr0.5O2 with Ba on 6.25% of the cation sites and compensating vacancies on 3.12% of the O sites, stress-free", "series": ["Hf0.5Zr0.5O2 with 2 X on cation sites and 2 anion vacancies, in a cell of 32 formula units, stress-free: the element X changes", "Hf0.5Zr0.5O2 with n Ba on cation sites and n anion vacancies, in a cell of 32 formula units, stress-free: the number n changes", "Fluorite oxides with 2 Ba on cation sites and 2 anion vacancies, in a cell of 32 formula units, stress-free: the host changes"], "method": "Plane-wave PAW DFT in our DFT code, with static nuclei, in a neutral periodic cell of 32 formula units, Hf15Zr15Ba2O62. Structures were searched with the learned potential PET-MAD, which also proposed the steps, and relaxed on r²SCAN+rVV10's forces at the k-point (¼, ¼, ¼). Values in r²SCAN, PBEsol and LDA are each relaxed again in that functional, on its own lattice, and HSE06's are single points on the r²SCAN+rVV10 structures. Energies, gaps and charges are taken on four k-points that include Γ, after a search for lower electronic states, which also tries spin in the main method, and in the others if the gap is narrow. A gap is between the last filled and the first empty level there, a defect's included. The smooth cutoff is centred at 570 eV, or 510 eV in HSE06. The cell's edges are free and its angles held, but for the monoclinic phase's own. The polar phase's long axis is a, its polar and spacer layers alternate along b, and its polar axis is c. Space groups are those of the pure oxides. Each phase was tested for a plateau by relaxing its atoms further, towards 0.001 eV/Å, and then its cell if they moved, and any fall of over 0.5 meV per formula unit was kept. The cations are in one fixed quasi-random arrangement. Coordinations are Hoppe's effective ones, with their weighted bond lengths. PET-MAD tried each compensating vacancy or guest anion on each site in turn, separately in each stress-free phase. With several such vacancies that reaches only a few of their arrangements, so a phase's lowest one may lie several to tens of meV per formula unit under the one that is given. The search for the tetragonal phase leans against forms in which Hf and Zr lose their eighth bond, and of two searches for a sevenfold phase, one that keeps it whole is preferred to one that half collapses. Two cells' levels are lined up by the mean electrostatic potential at their O atoms. There is no vibrational, surface or interface energy.", "known_errors": ["The checks against measurements give mean differences, for r²SCAN+rVV10 unless another method is named. Our marks were set beforehand. A value's is in brackets, and changes between compositions or stresses have to be within 50% of their size, with 80% going the right way.", "The polar phase's lattice constants, against measured ones of HfO2 with Ce, Y or Zr and of ZrO2: 0.6% off on 16 values (mark 1%). This met our marks.", "The HSE06 gap, against a film of Hf0.5Zr0.5O2: 6% too high on 1 value (mark 10%). This met our marks.", "The tetragonal phase's energy over the monoclinic's at 0 K, against the heats of that change in hot HfO2 and ZrO2: 28% too high on 2 values (mark 30%); the change is 98% off. This missed our marks.", "Whether the dopants with which one lab found a high remanent polarisation (Y, La, Sr, Ba, Nd, Sm and Er) favour polar over monoclinic HfO2, at 6.25%, more than those with a low one (Al, Ga, In, Mg, Co and Ni): 42 of 42 pairs go the right way. This met our marks. The order within either group wasn't tested.", "Which way HfO2's phases move with more Y, Sr, Ba, Mg or Ce, against experiment: 5 of 6 go the right way. This met our marks. The wrong one is Mg's.", "Other dopants weren't checked, nor the effects of vacancies or strain.", "VASP's r²SCAN+rVV10 differs by 6% on 23 energies (of 36 meV per formula unit on average).", "In undoped crystals, on 33 energies (of 47 meV per formula unit on average), the differences from the RPA are 6% for r²SCAN+rVV10, 33% for r²SCAN, 13% for PBEsol, 35% for LDA and 50% for HSE06.", "A doped cell's stress-free phases are searched twice, the second time harder. So a lower form may remain.", "Another quasi-random arrangement of the dopants changed 84 energies between phases by 24% on average, and 28 meV per formula unit at most."], "doubts": ["Some of these results are doubtful; see the notes after them."], "energy_over_the_polar_phase_meV_per_formula_unit": {"monoclinic (P2₁/c)": {"r²SCAN+rVV10": -13.0, "r²SCAN": -26.0, "PBEsol": -27.3, "LDA": -16.2, "HSE06": -34.6, "methods_agree_on_the_sign": "yes"}, "antipolar orthorhombic (Pbca)": {"r²SCAN+rVV10": -25.7, "r²SCAN": -22.8, "PBEsol": -22.1, "LDA": -23.8, "HSE06": -20.5, "methods_agree_on_the_sign": "yes"}, "tetragonal (P4₂/nmc)": {"r²SCAN+rVV10": -3.2, "r²SCAN": -3.1, "PBEsol": -8.4, "LDA": -14.8, "HSE06": -9.5, "methods_agree_on_the_sign": "yes"}}, "lowest_of_these": {"r²SCAN+rVV10": "antipolar", "r²SCAN": "monoclinic", "PBEsol": "monoclinic", "LDA": "antipolar", "HSE06": "monoclinic"}, "r²SCAN+rVV10_over_the_polar_phase_in_two_other_quasi_random_arrangements_searched_once_meV_per_formula_unit": [{"monoclinic": -15.4, "antipolar": -50.6, "tetragonal": -17.3}, {"monoclinic": -5.8, "antipolar": -15.7, "tetragonal": -7.2}], "changes": {"from": "Hf0.5Zr0.5O2, stress-free", "the monoclinic (P2₁/c) phase's energy over the polar phase's, in meV per formula unit": {"r²SCAN+rVV10": 25.9, "r²SCAN": 29.7, "PBEsol": 29.1, "LDA": 28.0, "HSE06": 31.0, "methods_agree_on_the_sign": "yes"}, "the antipolar orthorhombic (Pbca) phase's energy over the polar phase's, in meV per formula unit": {"r²SCAN+rVV10": -8.9, "r²SCAN": -9.8, "PBEsol": -8.1, "LDA": -7.9, "HSE06": -10.0, "methods_agree_on_the_sign": "yes"}, "the tetragonal (P4₂/nmc) phase's energy over the polar phase's, in meV per formula unit": {"r²SCAN+rVV10": -57.1, "r²SCAN": -59.5, "PBEsol": -58.9, "LDA": -54.0, "HSE06": -63.7, "methods_agree_on_the_sign": "yes"}, "the polar phase's gap, in eV": {"r²SCAN+rVV10": -0.33, "r²SCAN": -0.31, "PBEsol": -0.31, "LDA": -0.34, "HSE06": -0.4, "methods_agree_on_the_sign": "yes"}, "the polar phase's last filled and first empty levels, in eV": {"HSE06": [0.05, -0.35]}}, "phases": {"polar orthorhombic (Pca2₁)": {"search": "PET-MAD relaxed 299 starts, of which 176 kept this phase, and r²SCAN+rVV10 refined 4.", "r²SCAN+rVV10": {"a_b_c_A": [5.297, 5.035, 5.122], "volume_per_cation_site_A3": 34.15, "by_element": {"Ba": {"coordination": 6.8, "bond_A": 2.607, "bader_charge_e": 1.53}, "Hf": {"coordination": 6.6, "bond_A": 2.127, "bader_charge_e": 2.72}, "Zr": {"coordination": 6.4, "bond_A": 2.138, "bader_charge_e": 2.67}, "O": {"coordination": 3.2, "bond_A": 2.133, "bader_charge_e": -1.35}}, "mean_anion_shifts_from_fluorite_A": {"tetragonal_along_a": 0.356, "polar_along_c": 0.295, "antipolar_along_c": 0.295}, "rms_shift_from_the_pure_phase_A": 0.19}, "r²SCAN": {"a_b_c_A": [5.313, 5.051, 5.139]}, "PBEsol": {"a_b_c_A": [5.286, 5.033, 5.115]}, "LDA": {"a_b_c_A": [5.24, 4.992, 5.07]}, "gap_eV": {"r²SCAN+rVV10": 4.25, "r²SCAN": 4.27, "PBEsol": 3.72, "LDA": 3.71, "HSE06": 5.32}, "lowest_sites_found": [{"what": "anion vacancy", "bonded_sites": ["Ba", "Hf", "Zr"], "nearest_dopant_A": 2.0, "nearest_vacancy_A": 7.0}, {"what": "anion vacancy", "bonded_sites": ["Ba", "Hf", "Zr"], "nearest_dopant_A": 2.0, "nearest_vacancy_A": 7.0}]}, "monoclinic (P2₁/c)": {"search": "PET-MAD relaxed 171 starts, of which 171 kept this phase, and r²SCAN+rVV10 refined 7.", "r²SCAN+rVV10": {"a_b_c_A": [5.282, 5.091, 5.27], "angles_deg": [90.0, 90.0, 98.4], "volume_per_cation_site_A3": 35.04, "by_element": {"Ba": {"coordination": 5.8, "bond_A": 2.569, "bader_charge_e": 1.54}, "Hf": {"coordination": 6.6, "bond_A": 2.123, "bader_charge_e": 2.71}, "Zr": {"coordination": 6.5, "bond_A": 2.136, "bader_charge_e": 2.67}, "O": {"coordination": 3.3, "bond_A": 2.132, "bader_charge_e": -1.35}}}, "r²SCAN": {"a_b_c_A": [5.319, 5.12, 5.271], "angles_deg": [90.0, 90.0, 98.7]}, "PBEsol": {"a_b_c_A": [5.292, 5.099, 5.255], "angles_deg": [90.0, 90.0, 98.9]}, "LDA": {"a_b_c_A": [5.234, 5.05, 5.22], "angles_deg": [90.0, 90.0, 98.7]}, "gap_eV": {"r²SCAN+rVV10": 4.34, "r²SCAN": 4.32, "PBEsol": 3.78, "LDA": 3.78, "HSE06": 5.43}, "last_filled_and_first_empty_levels'_shifts_from_the_polar_phase_eV": {"HSE06": [-0.02, 0.09]}, "lowest_sites_found": [{"what": "anion vacancy", "bonded_sites": ["Ba", "Hf", "Zr"], "nearest_dopant_A": 2.1, "nearest_vacancy_A": 7.5}, {"what": "anion vacancy", "bonded_sites": ["Ba", "Hf", "Zr"], "nearest_dopant_A": 2.1, "nearest_vacancy_A": 7.5}]}, "antipolar orthorhombic (Pbca)": {"search": "PET-MAD relaxed 171 starts, of which 167 kept this phase, and r²SCAN+rVV10 refined 2.", "r²SCAN+rVV10": {"a_b_c_A": [5.287, 5.008, 5.129], "volume_per_cation_site_A3": 33.95, "by_element": {"Ba": {"coordination": 7.1, "bond_A": 2.632, "bader_charge_e": 1.54}, "Hf": {"coordination": 6.6, "bond_A": 2.125, "bader_charge_e": 2.72}, "Zr": {"coordination": 6.5, "bond_A": 2.142, "bader_charge_e": 2.68}, "O": {"coordination": 3.2, "bond_A": 2.133, "bader_charge_e": -1.35}}}, "r²SCAN": {"a_b_c_A": [5.298, 5.027, 5.144]}, "PBEsol": {"a_b_c_A": [5.278, 5.006, 5.121]}, "LDA": {"a_b_c_A": [5.237, 4.962, 5.075]}, "gap_eV": {"r²SCAN+rVV10": 4.38, "r²SCAN": 4.39, "PBEsol": 3.85, "LDA": 3.83, "HSE06": 5.5}, "last_filled_and_first_empty_levels'_shifts_from_the_polar_phase_eV": {"HSE06": [-0.11, 0.07]}, "lowest_sites_found": [{"what": "anion vacancy", "bonded_sites": ["Ba", "Hf", "Zr"], "nearest_dopant_A": 2.0, "nearest_vacancy_A": 6.6}, {"what": "anion vacancy", "bonded_sites": ["Ba", "Hf", "Hf"], "nearest_dopant_A": 2.0, "nearest_vacancy_A": 6.6}]}, "tetragonal (P4₂/nmc)": {"search": "PET-MAD relaxed 251 starts, of which 177 kept this phase, and r²SCAN+rVV10 refined 18.", "r²SCAN+rVV10": {"a_b_c_A": [5.197, 5.137, 5.116], "volume_per_cation_site_A3": 34.14, "by_element": {"Ba": {"coordination": 7.3, "bond_A": 2.602, "bader_charge_e": 1.54}, "Hf": {"coordination": 6.6, "bond_A": 2.131, "bader_charge_e": 2.72}, "Zr": {"coordination": 6.7, "bond_A": 2.155, "bader_charge_e": 2.69}, "O": {"coordination": 3.3, "bond_A": 2.148, "bader_charge_e": -1.36}}, "rms_shift_from_the_pure_phase_A": 0.39, "share_of_Hf_and_Zr_with_eight_bonds_of_those_that_vacancies_allow": 0.4}, "r²SCAN": {"a_b_c_A": [5.219, 5.149, 5.127]}, "PBEsol": {"a_b_c_A": [5.188, 5.129, 5.108]}, "LDA": {"a_b_c_A": [5.136, 5.088, 5.068]}, "gap_eV": {"r²SCAN+rVV10": 4.38, "r²SCAN": 4.4, "PBEsol": 3.9, "LDA": 3.89, "HSE06": 5.53}, "last_filled_and_first_empty_levels'_shifts_from_the_polar_phase_eV": {"HSE06": [-0.06, 0.15]}, "lowest_sites_found": [{"what": "anion vacancy", "bonded_sites": ["Ba", "Hf", "Zr", "Zr"], "nearest_dopant_A": 2.1, "nearest_vacancy_A": 5.8}, {"what": "anion vacancy", "bonded_sites": ["Ba", "Hf", "Hf", "Zr"], "nearest_dopant_A": 2.1, "nearest_vacancy_A": 5.8}]}, "non-polar orthorhombic (Pbcn)": {"search": "PET-MAD relaxed 379 starts, of which 132 kept this phase, and r²SCAN+rVV10 refined 9.", "not_found": "In r²SCAN+rVV10 it relaxed to a structure nearer to the polar phase. It ended 0.24 Å rms from the pure polar phase, with 1 atom over 0.7 Å from its sites, and 15% of the way to the monoclinic phase. That end lies at +35.9 meV per formula unit from the polar phase."}}, "r²SCAN+rVV10_structure_of_the_polar_phase": {"cell_A": [[10.594, 0.0, 0.0], [0.0, 10.07, 0.0], [0.0, 0.0, 10.243]], "fractional_positions": {"Ba": "0.9918 0.9660 0.9915; 0.2569 0.4701 0.2398", "Hf": "0.0198 0.0139 0.4971; 0.9799 0.2468 0.7513; 0.0198 0.5090 0.5001; 0.9895 0.7407 0.2605; 0.2666 0.2403 0.5094; 0.2698 0.7430 0.4970; 0.5014 0.2357 0.2617; 0.4851 0.2449 0.7533; 0.5096 0.5109 0.9968; 0.5155 0.5152 0.4992; 0.4834 0.7475 0.2525; 0.7344 0.0147 0.7484; 0.7627 0.2476 0.0007; 0.7706 0.2442 0.5017; 0.7457 0.7368 0.0135", "Zr": "0.9806 0.2449 0.2471; 0.0107 0.5217 0.0014; 0.9891 0.7350 0.7291; 0.2324 0.0192 0.2561; 0.2356 0.0078 0.7444; 0.2546 0.2343 0.9792; 0.2329 0.5107 0.7494; 0.2694 0.7467 0.0001; 0.5135 0.0156 0.0045; 0.5190 0.0103 0.5033; 0.4844 0.7440 0.7496; 0.7420 0.0125 0.2475; 0.7352 0.5124 0.2575; 0.7325 0.5104 0.7528; 0.7656 0.7471 0.5036", "O": "0.1449 0.1668 0.1334; 0.1200 0.1589 0.3787; 0.1305 0.1472 0.6236; 0.1197 0.1575 0.8643; 0.0378 0.4170 0.1739; 0.1802 0.4094 0.4700; 0.0596 0.4212 0.6945; 0.1854 0.4216 0.9474; 0.1141 0.6812 0.1125; 0.1180 0.6488 0.3795; 0.1353 0.6487 0.6206; 0.1140 0.6534 0.8676; 0.0656 0.9236 0.2341; 0.1934 0.9234 0.4522; 0.0623 0.9152 0.6912; 0.2071 0.9119 0.9201; 0.3864 0.1405 0.1250; 0.3731 0.1132 0.3747; 0.3879 0.1107 0.6253; 0.3694 0.1048 0.8711; 0.4256 0.3492 0.4230; 0.3143 0.3364 0.6922; 0.4267 0.3450 0.9292; 0.3952 0.6298 0.1143; 0.3804 0.6198 0.3804; 0.3817 0.6048 0.6248; 0.3654 0.6097 0.8723; 0.3236 0.8597 0.1764; 0.4346 0.8510 0.4271; 0.3216 0.8406 0.6763; 0.4493 0.8452 0.9276; 0.6340 0.1466 0.1282; 0.6254 0.1449 0.3795; 0.6354 0.1517 0.6280; 0.6115 0.1456 0.8794; 0.5328 0.4105 0.1776; 0.6750 0.4076 0.4292; 0.5653 0.4149 0.6829; 0.6782 0.4160 0.9317; 0.6290 0.6389 0.1326; 0.6190 0.6505 0.3786; 0.6336 0.6461 0.6284; 0.6140 0.6470 0.8792; 0.5764 0.9091 0.1758; 0.6875 0.9127 0.4286; 0.5709 0.9124 0.6792; 0.7077 0.9157 0.9323; 0.8745 0.1218 0.1279; 0.8709 0.1063 0.3773; 0.8851 0.1092 0.6224; 0.8525 0.1298 0.8636; 0.7974 0.3441 0.1823; 0.9282 0.3472 0.4278; 0.8139 0.3467 0.6743; 0.9217 0.3602 0.9226; 0.8721 0.6098 0.1258; 0.8666 0.6106 0.3758; 0.8813 0.6021 0.6241; 0.8683 0.6506 0.8802; 0.8283 0.8477 0.1706; 0.9371 0.8373 0.4488; 0.8194 0.8452 0.6868"}}, "notes_on_the_results": {"doubts": ["The cell that is listed as tetragonal is so only on average. It has distorted with the cell's own period, and only 40% of the Hf and Zr that could have eight bonds keep them. An undistorted tetragonal phase would lie higher."]}, "run_times": ["one phase's search with PET-MAD, and its r²SCAN+rVV10 relaxations in our DFT code, 13 runs (94 atoms): 877 to 2,184 s each on 4 vCPUs (AMD EPYC).", "one phase's search with PET-MAD, and its r²SCAN+rVV10 relaxations in our DFT code, 7 runs (94 atoms): 1,114 to 5,390 s each on 8 vCPUs (AMD EPYC).", "tighter r²SCAN+rVV10 relaxations of the phases in our DFT code, 12 runs (94 atoms): 58 to 369 s each on 8 vCPUs (AMD EPYC, Intel Xeon).", "r²SCAN+rVV10 single points in our DFT code, with a search for lower electronic states and Bader charges (94 atoms): 507 s on 16 vCPUs (AMD EPYC).", "the phases, bands and saddle relaxed again in r²SCAN, in our DFT code, with steps from PET-MAD (94 atoms): 626 s on 8 vCPUs (AMD EPYC).", "tighter r²SCAN relaxations of the phases in our DFT code (94 atoms): 271 s on 8 vCPUs (Intel Xeon).", "r²SCAN single points in our DFT code, with a search for lower electronic states (94 atoms): 225 s on 16 vCPUs (AMD EPYC).", "the phases, bands and saddle relaxed again in PBEsol, in our DFT code, with steps from PET-MAD (94 atoms): 403 s on 8 vCPUs (AMD EPYC).", "tighter PBEsol relaxations of the phases in our DFT code (94 atoms): 389 s on 8 vCPUs (Intel Xeon).", "PBEsol single points in our DFT code, with a search for lower electronic states (94 atoms): 54 s on 16 vCPUs (AMD EPYC).", "the phases, bands and saddle relaxed again in LDA, in our DFT code, with steps from PET-MAD (94 atoms): 456 s on 8 vCPUs (AMD EPYC).", "tighter LDA relaxations of the phases in our DFT code (94 atoms): 176 s on 8 vCPUs (Intel Xeon).", "LDA single points in our DFT code, with a search for lower electronic states (94 atoms): 56 s on 16 vCPUs (AMD EPYC).", "HSE06 single points in our DFT code, with a search for lower electronic states (94 atoms): 66 s on one H200.", "r²SCAN+rVV10 single points in our DFT code, with a search for lower electronic states, 2 runs (94 atoms): 107 to 139 s each on 16 vCPUs (AMD EPYC, Intel Xeon)."]}